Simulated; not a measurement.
{"formula": "Sn3SeS2", "space_group": "P-3m1", "property": "Mössbauer parameters", "of": {"nucleus": "119Sn"}, "method": {"name": "r²SCAN+rVV10", "program": "dft", "known_error": "These runs use's own PAW data, which differ from the ground state's."}, "notes": ["The parameters are for atoms at rest. Velocities are for the γ ray of 23.87 keV. The splitting has the sign of eQVzz, for the excited level's tabulated quadrupole moment Q of −132 mb (Stone, IAEA, INDC(NDS)-0833, 2021). A site's number counts its element's sites in the structure's order.", "The isomer shift is against CaSnO₃ or SnO₂, from the density at the nucleus by a straight line that is fitted to the measured shifts of 27 sites. How well it ranks similar crystals hasn't been tested.", "Spin–orbit coupling is left out, which can move the gradients at and beside Sn. In our tests it moved some heavy elements' by next to nothing, and Bi's in Bi₂Se₃ by over half.", "The remaining notes are on the crystal's structure and ground state.", "The ground state's two gaps alone don't show whether spin–orbit coupling has inverted the bands."], "caution": "The crystal's structure or ground state is in some doubt; see the notes after the results.", "values": {"sites": {"Sn1": {"isomer_shift_mm_per_s": 3.79, "quadrupole_splitting_mm_per_s": -0.01, "Vzz_1e21_V_per_m2": 0.168, "asymmetry": 0, "Vzz_axis": "along c"}, "Sn2": {"isomer_shift_mm_per_s": 3.74, "quadrupole_splitting_mm_per_s": 0.01, "Vzz_1e21_V_per_m2": -0.166, "asymmetry": 0, "Vzz_axis": "along c"}}, "mean_isomer_shift_mm_per_s": 3.76}, "structure": {"cell": {"a": 4.134, "c": 10.132}, "sites": [["Sn", "1a", 0, 0, 0], ["Sn", "2d", "1/3", "2/3", 0.3244], ["Se", "1b", 0, 0, 0.5], ["S", "2d", "1/3", "2/3", 0.8379]], "relaxed_in": "r²SCAN+rVV10", "starting_structure": "a calculated one from the Open Quantum Materials Database"}, "ground_state": {"method": "r²SCAN+rVV10", "program": "dft", "energy_above_hull_meV_per_atom": 77, "magnetic_order": "none"}, "notes_on_the_results": {"notes": ["By Löwdin's projections in the DFT code, Sn1's valence shell holds 1.88 s and 1.67 p electrons, of which the p orbital along the axis of Vzz holds 0.55 electrons, and the two across it 0.56 each on average; Sn2's valence shell holds 1.88 s and 1.71 p electrons, of which the p orbital along the axis of Vzz holds 0.57 electrons, and the two across it 0.57 each on average. These counts move charge from anions to cations, so they compare only between sites with like neighbours, and to about 0.03 electron. In our tests an imbalance of under 0.2 electron followed the gradient poorly. In a few test crystals an s electron was worth about +3.6 mm/s of shift, and a p electron −0.4.", "The remaining notes are on the crystal's structure and ground state.", "The ground state's bands, in r²SCAN+rVV10, touch or overlap only slightly, and that functional can close a real gap."]}, "run_times": {"this_property": ["r²SCAN+rVV10 single point with electric field gradients (6 atoms, 3,087 k-points): 28 s on 4 vCPUs (AMD EPYC).", "r²SCAN+rVV10 single point with electric field gradients on a coarser k-mesh as a check (6 atoms, 1,125 k-points): 14 s on 4 vCPUs (Intel Xeon).", "r²SCAN+rVV10 single point (6 atoms, 243 k-points): 9 s on 4 vCPUs (AMD EPYC).", "Together these used 3.4 vCPU-minutes."]}}